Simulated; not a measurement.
{"formula": "Ru2TiGe", "space_group": "Fm-3m", "property": "relaxed structure and ground state", "method": {"name": "r²SCAN+D3", "program": "dft", "in_general": "The crystal is relaxed with density functional theory in a plane-wave PAW code, using r²SCAN+D3, with spin. That is r²SCAN, a meta-GGA functional, with the D3(BJ) correction for dispersion forces. DFT starts from a learned potential's guess (PET-MAD or PET-OMat) where that lies near the starting structure, and from the starting structure too where the guess goes far. A few collinear magnetic orders are tried wherever a moment survives, and the relaxation keeps the starting symmetry unless such an order lowers it. All this is at 0 K, for perfectly ordered crystals, without zero-point energy, spin–orbit coupling or a Hubbard U. D3 adds an attraction between pairs of atoms, whose strength goes by their elements and their numbers of neighbours. It is used with Becke–Johnson damping and without its three-body term. D4 has one, but its pair terms differ too, since they depend on charges and have other fitted numbers. In the binding between layers, chains or molecules, that difference outweighed the triples in about half of 38 crystals that we compared. For some elements the pairs' strength can change abruptly with the number of neighbours, which put steps of up to 75 meV per atom in the energies of their measured crystals as we scaled the cells. Such steps turned up with Cr, Mn, Fe, Co, Ni, Ge, Mo, Tc, Ru, Pd, In, Sn, W, Re, Tl and Pb, though seldom with some of them."}, "notes": ["The dispersion term of r²SCAN+D3 can change abruptly with an atom's number of neighbours. As we scaled measured crystals' cells, this put steps of up to 5 meV per atom in the energies of some with Ge, and of up to 7 meV per atom in the energies of some with Ru. We didn't check this crystal or its elements' references for such a step. One could make its cell and energy wrong."], "structure": {"cell": {"a": 6.012}, "sites": [["Ru", "8c", 0.25, 0.25, 0.25], ["Ti", "4a", 0, 0, 0], ["Ge", "4b", 0.5, 0.5, 0.5]], "relaxed_in": "r²SCAN+D3", "starting_structure": "a calculated one from the Materials Cloud three-dimensional crystals database, as copied in the data set Massive Atomic Diversity", "before_relaxation": {"space_group": "Fm-3m", "cell": {"a": 6.007}, "sites": [["Ru", "8c", 0.25, 0.25, 0.25], ["Ti", "4a", 0, 0, 0], ["Ge", "4b", 0.5, 0.5, 0.5]]}}, "values": {"volume_Å3_per_atom": 13.58, "density_g_per_cm3": 9.86, "formation_energy_eV_per_atom": -0.796, "band_gap_eV": 0.0, "magnetic_order": "none"}, "notes_on_the_results": {"notes": ["Relaxed Ru₂TiGe: space group Fm-3m, 4 atoms in the primitive cell, 13.58 Å³ per atom, 9.86 g/cm³", "Neighbours: Ru has 4 Ti at 2.60 Å, 4 Ge at 2.60 Å and 6 Ru at 3.01 Å. Ti has 8 Ru at 2.60 Å and 6 Ge at 3.01 Å. Ge has 8 Ru at 2.60 Å and 6 Ti at 3.01 Å.", "Formation energy: −0.796 eV per atom, from hcp Ru (space group P6_3/mmc), ω-Ti (space group P6/mmm; r²SCAN+D3 puts this form 22 meV per atom lower than hcp Ti) and Ge (space group Fd-3m).", "Magnetism: no moments. No lower state came from starting with parallel spins.", "Band gap (r²SCAN+D3): none, or under 0.05 eV, as the valence and conduction bands touch or nearly do. The density of states at the Fermi level, averaged over about 0.1 eV, is under 0.02 per eV per atom."]}, "run_times": {"this_calculation": ["r²SCAN+D3 single point, 5 runs (4 atoms): from 3 s to 5 s (both of those: 8×8×8 k-mesh, spin-polarised, light settings) on 4 vCPUs (AMD EPYC), summing to 20 s.", "r²SCAN+D3 relaxation, 2 runs (4 atoms): 4 s (9×9×9 k-mesh, 5 steps) and 10 s (16×16×16 k-mesh, 4 steps) on 4 vCPUs (AMD EPYC).", "r²SCAN+D3 single point with band energies, 3 runs (4 atoms, 9×9×9 k-mesh): from 3 s (bands at 5 k-points) to 6 s (bands at 413 k-points) on 4 vCPUs (AMD EPYC), summing to 14 s.", "s-dftd3, D3 dispersion energies at several volumes (4 atoms): 1 s on 4 vCPUs (Intel Xeon).", "Together these used 3.3 vCPU-minutes."]}}